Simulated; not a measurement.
{"material": "amorphous Tm₀.₇Al₀.₃O₀.₉₁N₀.₃₉ on Si", "family": "amorphous insulators on silicon, germanium and other cubic channels", "design": {"channel": "Si", "host": "Tm", "guest": "Al", "share": 0.3, "nitrogen": 0.3}, "what": "one periodic stack of amorphous Tm₀.₇Al₀.₃O₀.₉₁N₀.₃₉ and Si(001), with two interfaces", "formula": "Al16Tm37N25O58Si88", "method": "A stack is periodic, with two abrupt interfaces on Si(001), and has no native oxide, interlayer, hydrogen or fixed charge. The insulator has just enough extra anions to take the electrons of the faces' cut bonds. The insulator was melted and quenched between the faces by the learned potential PET-MAD, with every mass set to 25 u, under restraints that keep the channel whole, its back bonds free of anions, the anions apart and the film unpolarised. Then r²SCAN relaxed it for up to about eight steps at one k-point, with the channel's inner planes held, and lined up the two sides by the potentials at their atoms. The insulator's edges are medians over 6 cells of the glass alone, which PET-MAD quenched and r²SCAN relaxed. They are from PBE0 with 1/ε∞ of exact exchange, in one snapshot of PET-MAD's zero-point and 300 K vibrations. The channel's edges are HSE06's at r²SCAN's lattice, with the valence edge raised as spin–orbit coupling raises r²SCAN's. The code is our DFT code, but for the channel's lattice and spin–orbit shift and the glass's ε∞, which are VASP's.", "check_against_measurements": {"summary": "This method failed its check, against internal photoemission from one group on 12 channels and photoemission from seven groups on silicon. Between channels, a change in the insulator's conduction edge over the channel's valence edge was 0.68 eV off (root mean square), where 0.5 was allowed and predicting no change gives 0.70. A change of insulator was 0.69 eV off for electrons, against 0.64, and 0.87 for holes, against 0.92. Without silica, both were about twice as far off as predicting no change. Against internal photoemission, the conduction edges of insulators other than silica lay 0.5 eV too low on silicon, on average, and 0.5 eV too high on germanium. Barriers for holes were 0.7 eV too high on average, and Al₂O₃'s and HfO₂'s on silicon 0.9 to 2.3 eV too high. Nine of the alloy channels weren't compared, SiGe among them. The channel's gap, which the barrier for electrons subtracts, is unchecked, as are the density, the permittivity and the bonds.", "properties": {}}, "known_limit": "Where our DFT code holds a lanthanide's 4f shell in the core, it uses pslibrary's PAW files with an added f projector. That projector was set by agreement with VASP, so a repeat in VASP isn't wholly independent.", "caveats": ["The potential feels no long-range field, and it sets where the ions near the interface end up, and so the interface's dipole. Melting eight pairs again in r²SCAN moved their mean barriers by up to 0.7 eV, and the standard errors leave that out.", "A stack has a gap if r²SCAN gives it over 0.3 eV at its one k-point. The others are averaged in, and the mean is unsound if they are the majority.", "The learned potential treated Tm as Lu. DFT has Tm with its 4f shell in the core, so the edges leave out any 4f levels.", "By our own rule, a cell is partly crystallised if its cations' strongest Bragg peak is over half a perfect crystal's. Glassy ones have 0.15 to 0.4 of it, and some lie between.", "The hybrid's gaps of these glasses can miss those of real films by about 2 eV either way. Silica's is 9.9 eV against a measured 8.9 (Afanas'ev and Stesmans, 2000)."], "this_stack": {"electron_barrier_ev": 1.243, "hole_barrier_ev": 1.839, "r2scan_gap_at_one_k_point_ev": 1.149}, "mean_of_all_stacks": {"electron_barrier_ev": 1.471, "hole_barrier_ev": 1.612, "percent_with_a_gap": 70.0}, "partly_crystallised": false, "strongest_bragg_peak_of_the_cations": 0.218, "mean_atom_of_the_channel_faces": {"bonds_to_insulator_anions": 2.0, "bonds_to_insulator_cations": 0.0, "bonds_along_the_face": 0.0, "share_with_under_four_bonds": 0.0}, "largest_force_left_ev_angstrom": 0.08, "quench_ps": 13.8, "structure_from_learned_potential": {"lattice_angstrom": [[10.88, 0.0, 0.0], [0.0, 10.88, 0.0], [0.0, 0.0, 30.986]], "sites_fractional": [["Si", 0.0239, 0.0347, 0.4401], ["Si", 0.2402, 0.2465, 0.4449], ["Si", 0.9873, 0.4789, 0.4344], ["Si", 0.2638, 0.7873, 0.443], ["Si", 0.4901, 0.9929, 0.4384], ["Si", 0.7829, 0.2761, 0.4363], ["Si", 0.5256, 0.5289, 0.4405], ["Si", 0.728, 0.7386, 0.4381], ["Si", 0.1292, 0.3696, 0.3937], ["Si", 0.379, 0.1366, 0.3974], ["Si", 0.1237, 0.8834, 0.396], ["Si", 0.3699, 0.6314, 0.4003], ["Si", 0.6286, 0.3818, 0.3963], ["Si", 0.8833, 0.1315, 0.3933], ["Si", 0.6252, 0.8796, 0.3937], ["Si", 0.8759, 0.6294, 0.3962], ["Si", 0.0044, 0.2524, 0.3489], ["Si", 0.2535, 0.0067, 0.3526], ["Si", 0.0019, 0.7541, 0.3521], ["Si", 0.2535, 0.5032, 0.3531], ["Si", 0.503, 0.2552, 0.3521], ["Si", 0.7536, 0.0027, 0.3514], ["Si", 0.497, 0.7497, 0.3523], ["Si", 0.7532, 0.5035, 0.3512], ["Si", 0.125, 0.125, 0.3072], ["Si", 0.375, 0.375, 0.3072], ["Si", 0.125, 0.625, 0.3072], ["Si", 0.375, 0.875, 0.3072], ["Si", 0.625, 0.125, 0.3072], ["Si", 0.875, 0.375, 0.3072], ["Si", 0.625, 0.625, 0.3072], ["Si", 0.875, 0.875, 0.3072], ["Si", 0.0, 0.0, 0.2633], ["Si", 0.25, 0.25, 0.2633], ["Si", 0.0, 0.5, 0.2633], ["Si", 0.25, 0.75, 0.2633], ["Si", 0.5, 0.0, 0.2633], ["Si", 0.75, 0.25, 0.2633], ["Si", 0.5, 0.5, 0.2633], ["Si", 0.75, 0.75, 0.2633], ["Si", 0.125, 0.375, 0.2194], ["Si", 0.375, 0.125, 0.2194], ["Si", 0.125, 0.875, 0.2194], ["Si", 0.375, 0.625, 0.2194], ["Si", 0.625, 0.375, 0.2194], ["Si", 0.875, 0.125, 0.2194], ["Si", 0.625, 0.875, 0.2194], ["Si", 0.875, 0.625, 0.2194], ["Si", 0.0, 0.25, 0.1756], ["Si", 0.25, 0.0, 0.1756], ["Si", 0.0, 0.75, 0.1756], ["Si", 0.25, 0.5, 0.1756], ["Si", 0.5, 0.25, 0.1756], ["Si", 0.75, 0.0, 0.1756], ["Si", 0.5, 0.75, 0.1756], ["Si", 0.75, 0.5, 0.1756], ["Si", 0.125, 0.125, 0.1317], ["Si", 0.375, 0.375, 0.1317], ["Si", 0.125, 0.625, 0.1317], ["Si", 0.375, 0.875, 0.1317], ["Si", 0.625, 0.125, 0.1317], ["Si", 0.875, 0.375, 0.1317], ["Si", 0.625, 0.625, 0.1317], ["Si", 0.875, 0.875, 0.1317], ["Si", 0.0024, 0.9938, 0.0869], ["Si", 0.2514, 0.2502, 0.0866], ["Si", 0.0012, 0.4929, 0.0864], ["Si", 0.2536, 0.7515, 0.0869], ["Si", 0.4996, 0.9959, 0.0876], ["Si", 0.7503, 0.251, 0.0846], ["Si", 0.4988, 0.5009, 0.0849], ["Si", 0.7515, 0.7489, 0.0873], ["Si", 0.126, 0.368, 0.0394], ["Si", 0.3731, 0.1189, 0.044], ["Si", 0.1278, 0.8696, 0.0416], ["Si", 0.3804, 0.6365, 0.0398], ["Si", 0.6229, 0.3781, 0.0384], ["Si", 0.8788, 0.116, 0.0424], ["Si", 0.6267, 0.8731, 0.0428], ["Si", 0.8678, 0.6135, 0.0441], ["Si", 0.0233, 0.2065, 0.996], ["Si", 0.2311, 0.0162, 0.9967], ["Si", 0.0121, 0.7187, 0.0034], ["Si", 0.2324, 0.5274, 0.0002], ["Si", 0.5176, 0.2207, 0.9995], ["Si", 0.7305, 0.015, 0.9983], ["Si", 0.5345, 0.7356, 0.9926], ["Si", 0.7358, 0.515, 0.9908], ["O", 0.2491, 0.5101, 0.7955], ["O", 0.3733, 0.7024, 0.8681], ["N", 0.7721, 0.4127, 0.709], ["N", 0.1264, 0.8175, 0.6927], ["Tm", 0.5974, 0.999, 0.7628], ["N", 0.0565, 0.3219, 0.5449], ["Tm", 0.6225, 0.3462, 0.6113], ["N", 0.8002, 0.4588, 0.9452], ["O", 0.6293, 0.111, 0.8889], ["O", 0.2877, 0.4961, 0.9533], ["Al", 0.6294, 0.5333, 0.7874], ["Tm", 0.1346, 0.2418, 0.6726], ["N", 0.2929, 0.8318, 0.7775], ["N", 0.278, 0.3143, 0.4926], ["Tm", 0.6598, 0.5955, 0.6846], ["Tm", 0.7618, 0.2567, 0.9261], ["Tm", 0.5792, 0.2413, 0.838], ["O", 0.4511, 0.1271, 0.7953], ["Tm", 0.8328, 0.6897, 0.5968], ["N", 0.4718, 0.9457, 0.6044], ["O", 0.9099, 0.8997, 0.8851], ["O", 0.2839, 0.1118, 0.6457], ["Al", 0.5357, 0.8498, 0.6578], ["O", 0.7556, 0.944, 0.9513], ["N", 0.2007, 0.3037, 0.737], ["Al", 0.1547, 0.4331, 0.5106], ["N", 0.2005, 0.7793, 0.494], ["Al", 0.0411, 0.8472, 0.8572], ["O", 0.4321, 0.94, 0.8757], ["O", 0.879, 0.3835, 0.4561], ["O", 0.496, 0.206, 0.5645], ["O", 0.5648, 0.6258, 0.7447], ["Al", 0.8025, 0.8493, 0.6882], ["O", 0.5621, 0.3824, 0.7752], ["N", 0.1618, 0.9617, 0.8687], ["O", 0.7243, 0.0476, 0.5644], ["O", 0.6287, 0.6347, 0.4559], ["Tm", 0.0655, 0.4821, 0.597], ["O", 0.739, 0.7222, 0.8981], ["N", 0.4375, 0.704, 0.6493], ["N", 0.9611, 0.9992, 0.489], ["Tm", 0.2671, 0.8216, 0.9059], ["Tm", 0.4688, 0.1133, 0.6783], ["O", 0.0055, 0.6629, 0.6263], ["O", 0.9638, 0.5045, 0.8732], ["Tm", 0.5472, 0.5536, 0.5492], ["O", 0.4943, 0.4649, 0.4867], ["O", 0.8987, 0.5446, 0.5579], ["N", 0.7784, 0.9365, 0.7363], ["O", 0.7391, 0.134, 0.8042], ["Al", 0.844, 0.2555, 0.8303], ["Tm", 0.7712, 0.5335, 0.8736], ["Al", 0.5762, 0.0734, 0.5864], ["O", 0.9516, 0.7673, 0.9595], ["O", 0.4175, 0.3385, 0.8557], ["O", 0.8987, 0.1569, 0.8725], ["N", 0.5397, 0.0431, 0.4884], ["Tm", 0.0866, 0.1242, 0.5331], ["Tm", 0.0808, 0.1304, 0.8997], ["O", 0.9506, 0.2585, 0.9522], ["O", 0.1366, 0.1325, 0.4559], ["N", 0.2137, 0.5382, 0.5531], ["O", 0.4477, 0.4404, 0.5903], ["Tm", 0.3191, 0.7814, 0.7085], ["Tm", 0.3733, 0.9266, 0.5181], ["Al", 0.2976, 0.0068, 0.6026], ["Al", 0.877, 0.3438, 0.6666], ["Al", 0.3968, 0.7845, 0.5999], ["O", 0.8808, 0.9095, 0.6439], ["N", 0.9861, 0.7841, 0.8036], ["O", 0.5312, 0.405, 0.6779], ["Al", 0.621, 0.3373, 0.7232], ["O", 0.0651, 0.5286, 0.4753], ["N", 0.7959, 0.5542, 0.7952], ["N", 0.3793, 0.8892, 0.4502], ["O", 0.785, 0.8073, 0.4807], ["O", 0.1167, 0.713, 0.8774], ["Al", 0.879, 0.4439, 0.7603], ["N", 0.9371, 0.2939, 0.7832], ["O", 0.2428, 0.5714, 0.7043], ["O", 0.0137, 0.4322, 0.6639], ["N", 0.7317, 0.342, 0.8618], ["O", 0.6823, 0.7865, 0.6547], ["N", 0.1238, 0.1071, 0.9724], ["Al", 0.1825, 0.4693, 0.7445], ["Tm", 0.8607, 0.0943, 0.6209], ["Tm", 0.8586, 0.1261, 0.7389], ["O", 0.8221, 0.3175, 0.6097], ["O", 0.6706, 0.5608, 0.6096], ["O", 0.6108, 0.176, 0.7231], ["Tm", 0.7657, 0.0055, 0.8577], ["O", 0.4228, 0.7203, 0.5471], ["Tm", 0.3802, 0.6579, 0.805], ["O", 0.7388, 0.2123, 0.4822], ["Tm", 0.8553, 0.3712, 0.5385], ["N", 0.6377, 0.1322, 0.98], ["O", 0.0286, 0.5234, 0.753], ["Tm", 0.0309, 0.6371, 0.6932], ["O", 0.6301, 0.6232, 0.9808], ["O", 0.0365, 0.0552, 0.5943], ["O", 0.6568, 0.3844, 0.5418], ["O", 0.5069, 0.8059, 0.9464], ["O", 0.9425, 0.8141, 0.561], ["O", 0.2757, 0.0866, 0.5525], ["N", 0.4815, 0.9347, 0.7039], ["Tm", 0.3403, 0.2995, 0.7948], ["Tm", 0.3305, 0.3482, 0.9152], ["Tm", 0.3115, 0.304, 0.5692], ["N", 0.2444, 0.8433, 0.5853], ["Tm", 0.3126, 0.9986, 0.8241], ["O", 0.1993, 0.1837, 0.8177], ["Al", 0.2486, 0.6969, 0.5427], ["O", 0.5678, 0.6073, 0.8331], ["O", 0.6607, 0.8728, 0.819], ["O", 0.44, 0.2267, 0.9523], ["Tm", 0.5432, 0.2629, 0.5005], ["Tm", 0.3684, 0.5036, 0.653], ["O", 0.0448, 0.0748, 0.755], ["N", 0.9338, 0.1888, 0.6771], ["Tm", 0.0978, 0.8888, 0.7583], ["O", 0.6183, 0.1506, 0.6346], ["Al", 0.0913, 0.2185, 0.7762], ["Tm", 0.7483, 0.0067, 0.4995], ["Tm", 0.062, 0.8605, 0.6218], ["Tm", 0.8006, 0.7602, 0.78], ["Tm", 0.0588, 0.5992, 0.8251], ["Al", 0.8366, 0.8195, 0.9274], ["O", 0.1057, 0.6067, 0.9832], ["O", 0.2309, 0.3693, 0.6287], ["O", 0.1469, 0.3165, 0.9033], ["O", 0.3143, 0.9556, 0.9581], ["Tm", 0.9887, 0.7983, 0.4989], ["Tm", 0.5581, 0.7688, 0.8754], ["Tm", 0.0186, 0.448, 0.934], ["Tm", 0.4996, 0.021, 0.935], ["O", 0.8406, 0.695, 0.7068]]}, "structure_after_r2scan": {"lattice_angstrom": [[10.88, 0.0, 0.0], [0.0, 10.88, 0.0], [0.0, 0.0, 30.986]], "sites_fractional": [["Si", 0.0207, 0.0347, 0.44], ["Si", 0.2368, 0.2454, 0.4458], ["Si", 0.9846, 0.479, 0.435], ["Si", 0.2618, 0.7862, 0.4433], ["Si", 0.4876, 0.9912, 0.4393], ["Si", 0.7793, 0.276, 0.4356], ["Si", 0.5227, 0.5264, 0.4404], ["Si", 0.724, 0.735, 0.4393], ["Si", 0.1276, 0.3701, 0.3945], ["Si", 0.3778, 0.1367, 0.3984], ["Si", 0.1217, 0.8829, 0.3963], ["Si", 0.3679, 0.6309, 0.4007], ["Si", 0.6263, 0.382, 0.3958], ["Si", 0.882, 0.1322, 0.3931], ["Si", 0.6244, 0.8787, 0.3948], ["Si", 0.8739, 0.6296, 0.3969], ["Si", 0.0046, 0.2529, 0.3487], ["Si", 0.253, 0.0062, 0.3526], ["Si", 0.0006, 0.7536, 0.3521], ["Si", 0.2528, 0.5025, 0.3529], ["Si", 0.5013, 0.2536, 0.3519], ["Si", 0.7526, 0.0012, 0.3515], ["Si", 0.4964, 0.7488, 0.3524], ["Si", 0.7531, 0.5032, 0.351], ["Si", 0.125, 0.125, 0.3072], ["Si", 0.375, 0.375, 0.3072], ["Si", 0.125, 0.625, 0.3072], ["Si", 0.375, 0.875, 0.3072], ["Si", 0.625, 0.125, 0.3072], ["Si", 0.875, 0.375, 0.3072], ["Si", 0.625, 0.625, 0.3072], ["Si", 0.875, 0.875, 0.3072], ["Si", 0.0, 0.0, 0.2633], ["Si", 0.25, 0.25, 0.2633], ["Si", 0.0, 0.5, 0.2633], ["Si", 0.25, 0.75, 0.2633], ["Si", 0.5, 0.0, 0.2633], ["Si", 0.75, 0.25, 0.2633], ["Si", 0.5, 0.5, 0.2633], ["Si", 0.75, 0.75, 0.2633], ["Si", 0.125, 0.375, 0.2194], ["Si", 0.375, 0.125, 0.2194], ["Si", 0.125, 0.875, 0.2194], ["Si", 0.375, 0.625, 0.2194], ["Si", 0.625, 0.375, 0.2194], ["Si", 0.875, 0.125, 0.2194], ["Si", 0.625, 0.875, 0.2194], ["Si", 0.875, 0.625, 0.2194], ["Si", 0.0, 0.25, 0.1756], ["Si", 0.25, 0.0, 0.1756], ["Si", 0.0, 0.75, 0.1756], ["Si", 0.25, 0.5, 0.1756], ["Si", 0.5, 0.25, 0.1756], ["Si", 0.75, 0.0, 0.1756], ["Si", 0.5, 0.75, 0.1756], ["Si", 0.75, 0.5, 0.1756], ["Si", 0.125, 0.125, 0.1317], ["Si", 0.375, 0.375, 0.1317], ["Si", 0.125, 0.625, 0.1317], ["Si", 0.375, 0.875, 0.1317], ["Si", 0.625, 0.125, 0.1317], ["Si", 0.875, 0.375, 0.1317], ["Si", 0.625, 0.625, 0.1317], ["Si", 0.875, 0.875, 0.1317], ["Si", 0.0018, 0.9943, 0.0875], ["Si", 0.2508, 0.2497, 0.0872], ["Si", 0.0014, 0.4927, 0.087], ["Si", 0.2526, 0.752, 0.0875], ["Si", 0.499, 0.9961, 0.0882], ["Si", 0.7493, 0.2508, 0.0853], ["Si", 0.4987, 0.5011, 0.0856], ["Si", 0.7516, 0.7479, 0.0881], ["Si", 0.1248, 0.3668, 0.0401], ["Si", 0.3705, 0.1172, 0.0449], ["Si", 0.1253, 0.8687, 0.0422], ["Si", 0.3795, 0.6366, 0.041], ["Si", 0.6208, 0.3764, 0.0394], ["Si", 0.8764, 0.1163, 0.0435], ["Si", 0.6257, 0.8719, 0.0442], ["Si", 0.8657, 0.6109, 0.0453], ["Si", 0.0213, 0.2061, 0.9975], ["Si", 0.2287, 0.0144, 0.9981], ["Si", 0.0091, 0.7165, 0.005], ["Si", 0.2316, 0.5263, 0.0023], ["Si", 0.5146, 0.2191, 0.0009], ["Si", 0.7286, 0.0139, 0.0002], ["Si", 0.5331, 0.7348, 0.9943], ["Si", 0.7331, 0.5126, 0.9928], ["O", 0.2407, 0.5038, 0.7967], ["O", 0.3696, 0.6944, 0.87], ["N", 0.7684, 0.4085, 0.7097], ["N", 0.1191, 0.8119, 0.6927], ["Tm", 0.59, 0.9966, 0.7627], ["N", 0.0523, 0.3195, 0.5459], ["Tm", 0.62, 0.3411, 0.6101], ["N", 0.7948, 0.4552, 0.9471], ["O", 0.6263, 0.1033, 0.89], ["O", 0.289, 0.4991, 0.9552], ["Al", 0.6262, 0.5296, 0.7877], ["Tm", 0.1285, 0.2392, 0.6724], ["N", 0.2832, 0.8249, 0.779], ["N", 0.2735, 0.3088, 0.4945], ["Tm", 0.6551, 0.5941, 0.6835], ["Tm", 0.7594, 0.251, 0.928], ["Tm", 0.576, 0.2353, 0.839], ["O", 0.4474, 0.1217, 0.7966], ["Tm", 0.8257, 0.6865, 0.5939], ["N", 0.4701, 0.943, 0.6059], ["O", 0.9098, 0.8997, 0.8875], ["O", 0.2832, 0.1131, 0.6441], ["Al", 0.531, 0.8463, 0.6584], ["O", 0.7582, 0.9435, 0.9539], ["N", 0.1941, 0.3, 0.7376], ["Al", 0.153, 0.43, 0.5115], ["N", 0.2, 0.7788, 0.4948], ["Al", 0.0376, 0.8441, 0.8585], ["O", 0.4254, 0.9348, 0.8774], ["O", 0.8756, 0.3832, 0.4567], ["O", 0.4951, 0.2019, 0.5663], ["O", 0.5647, 0.6233, 0.7448], ["Al", 0.7982, 0.8478, 0.6882], ["O", 0.5581, 0.3796, 0.7756], ["N", 0.1584, 0.9577, 0.8707], ["O", 0.7229, 0.0416, 0.5625], ["O", 0.6245, 0.6317, 0.458], ["Tm", 0.0571, 0.4774, 0.5969], ["O", 0.7332, 0.7251, 0.8995], ["N", 0.4349, 0.7004, 0.6501], ["N", 0.9585, 0.9972, 0.4888], ["Tm", 0.2629, 0.8142, 0.9076], ["Tm", 0.4702, 0.1093, 0.6756], ["O", 0.9918, 0.6578, 0.6263], ["O", 0.9565, 0.5031, 0.8753], ["Tm", 0.5395, 0.5479, 0.5483], ["O", 0.4887, 0.4594, 0.486], ["O", 0.8908, 0.5406, 0.5566], ["N", 0.7742, 0.9338, 0.7371], ["O", 0.7362, 0.1328, 0.805], ["Al", 0.8404, 0.2547, 0.8317], ["Tm", 0.7637, 0.5315, 0.8751], ["Al", 0.5767, 0.0675, 0.5854], ["O", 0.9462, 0.7583, 0.9607], ["O", 0.4129, 0.3329, 0.8559], ["O", 0.8954, 0.1553, 0.8736], ["N", 0.5354, 0.0398, 0.49], ["Tm", 0.0851, 0.1207, 0.5324], ["Tm", 0.0769, 0.1294, 0.9009], ["O", 0.9478, 0.2557, 0.9537], ["O", 0.1341, 0.1309, 0.4567], ["N", 0.2112, 0.5352, 0.5545], ["O", 0.4429, 0.4342, 0.5904], ["Tm", 0.3127, 0.7765, 0.7087], ["Tm", 0.3706, 0.9212, 0.5184], ["Al", 0.2956, 0.0026, 0.6024], ["Al", 0.8722, 0.341, 0.6665], ["Al", 0.3943, 0.7806, 0.6005], ["O", 0.8752, 0.9104, 0.6443], ["N", 0.9747, 0.7835, 0.8056], ["O", 0.5264, 0.3997, 0.6776], ["Al", 0.6158, 0.335, 0.7231], ["O", 0.0599, 0.5255, 0.4771], ["N", 0.7937, 0.5487, 0.7964], ["N", 0.3774, 0.887, 0.4503], ["O", 0.7801, 0.802, 0.4826], ["O", 0.1125, 0.7083, 0.877], ["Al", 0.8746, 0.4395, 0.7604], ["N", 0.9342, 0.2929, 0.7849], ["O", 0.2404, 0.5676, 0.7055], ["O", 0.0101, 0.4283, 0.6645], ["N", 0.7273, 0.3379, 0.8643], ["O", 0.6778, 0.7842, 0.6551], ["N", 0.1226, 0.1071, 0.9749], ["Al", 0.1768, 0.4657, 0.7449], ["Tm", 0.8557, 0.0938, 0.62], ["Tm", 0.8532, 0.1252, 0.7393], ["O", 0.82, 0.3175, 0.6098], ["O", 0.6636, 0.5575, 0.6089], ["O", 0.6035, 0.1738, 0.7233], ["Tm", 0.7649, 0.0017, 0.8575], ["O", 0.4219, 0.7196, 0.5475], ["Tm", 0.3728, 0.6503, 0.8064], ["O", 0.7351, 0.2113, 0.4817], ["Tm", 0.8511, 0.368, 0.5353], ["N", 0.6337, 0.1288, 0.9826], ["O", 0.0232, 0.521, 0.7529], ["Tm", 0.0236, 0.6315, 0.6928], ["O", 0.6288, 0.6224, 0.9834], ["O", 0.0351, 0.0534, 0.5947], ["O", 0.6518, 0.3789, 0.5415], ["O", 0.5047, 0.8044, 0.9481], ["O", 0.945, 0.8084, 0.5603], ["O", 0.2742, 0.0812, 0.5523], ["N", 0.4767, 0.9323, 0.7045], ["Tm", 0.3373, 0.2943, 0.7943], ["Tm", 0.3283, 0.3509, 0.9159], ["Tm", 0.3068, 0.2964, 0.5706], ["N", 0.2423, 0.84, 0.5864], ["Tm", 0.3067, 0.9931, 0.8248], ["O", 0.1951, 0.1798, 0.8187], ["Al", 0.2448, 0.6935, 0.5429], ["O", 0.566, 0.6041, 0.8337], ["O", 0.6521, 0.8713, 0.8196], ["O", 0.4384, 0.228, 0.9534], ["Tm", 0.5378, 0.2569, 0.5004], ["Tm", 0.364, 0.499, 0.6526], ["O", 0.0394, 0.0731, 0.7562], ["N", 0.9286, 0.1865, 0.6775], ["Tm", 0.0862, 0.8856, 0.7583], ["O", 0.6262, 0.143, 0.6337], ["Al", 0.087, 0.2164, 0.7772], ["Tm", 0.745, 0.0047, 0.4971], ["Tm", 0.0546, 0.8574, 0.6202], ["Tm", 0.7898, 0.7567, 0.7801], ["Tm", 0.0455, 0.5939, 0.8251], ["Al", 0.8342, 0.8187, 0.9288], ["O", 0.1043, 0.6048, 0.9862], ["O", 0.2258, 0.3676, 0.6296], ["O", 0.1439, 0.316, 0.9063], ["O", 0.3101, 0.9536, 0.9592], ["Tm", 0.9876, 0.7949, 0.4975], ["Tm", 0.5528, 0.7682, 0.875], ["Tm", 0.012, 0.4477, 0.9358], ["Tm", 0.4948, 0.0179, 0.9364], ["O", 0.835, 0.6937, 0.7077]]}, "definitions": "The barrier for holes is the channel's valence edge less the insulator's, and that for electrons is the insulator's conduction edge less the channel's. By our own rule, the glass's valence edge passes over one filled level for every 20 anions, which in oxides usually puts it 0.2 to 0.7 eV under the highest, and with nitrogen can put it further. Its conduction edge passes over up to as many empty levels that are spread over fewer than ten atoms.", "run_times": ["r²SCAN and HSE06 on the channel's crystal in our DFT code (8 atoms): 26 s on 16 vCPUs (Intel Xeon).", "melt, quench and vibrations of the glass with PET-MAD, 6 runs (106 atoms): 1,789 to 2,173 s each on 4 vCPUs (AMD EPYC).", "r²SCAN relaxation of the glass in our DFT code, 6 runs (106 atoms): 152 to 330 s each on 16 vCPUs (AMD EPYC, Intel Xeon).", "levels of the glass in our DFT code, once with HSE06 and twice with dielectric-dependent PBE0, 6 runs (106 atoms): 190 to 588 s each on 16 vCPUs (AMD EPYC, Intel Xeon).", "melt and quench of the insulator on the channel with PET-MAD, 10 runs (224 atoms): 635 to 2,392 s each on 16 vCPUs (AMD EPYC, Intel Xeon).", "r²SCAN relaxation of the stack in our DFT code, 10 runs (224 atoms): 173 to 443 s each on 16 vCPUs (AMD EPYC, Intel Xeon)."]}